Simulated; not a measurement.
{"formula": "CoSb3", "space_group": "Im-3", "property": "quasiparticle band gap", "method": {"name": "G₀W₀ from r²SCAN with the DFT code's correction for the incomplete basis, without phonons or spin–orbit coupling, but for the values that name the coupling", "program": "The DFT code, with the basis correction from", "known_error": "In our tests on 9 compounds of Fe, Co or Ni, G₀W₀ from r²SCAN with the basis correction and the self-energy's diagonal alone missed 9 measured band gaps by 0.3 eV on average (by 35% in the median) and by 0.4 at worst, and was too wide in 8 and too narrow in 1. Spin–orbit coupling was included in 7 of those tests."}, "notes": ["If the gap lies between d levels of Co, it is among the least sure in GW, and can change by over 0.5 eV with the functional that GW starts from.", "For the gap with spin–orbit coupling, each band edge is moved as the coupling moves it in r²SCAN."], "values": {"band_gap_eV": 0.63, "gap_type": "direct", "valence_top_at": "Γ", "conduction_bottom_at": "Γ", "least_direct_gap_eV": 0.63, "numerical_error_eV": 0.29, "quasiparticle_weight_at_valence_top": 0.77, "quasiparticle_weight_at_conduction_bottom": 0.69, "gap_between_the_same_states_in_r²SCAN_eV": 0.43, "gap_between_the_same_states_with_bare_exchange_eV": 3.9, "band_gap_with_spin_orbit_eV": 0.59, "least_direct_gap_with_spin_orbit_eV": 0.59}, "measured": ["Measured: band gap 0.03 eV (skutterudite, ultraviolet photoemission spectroscopy).", "Measured: band gap 0.23 eV (skutterudite).", "Measured: band gap 0.2 eV (skutterudite, approximate value).", "Measured: band gap 0.04 eV (skutterudite, p-type, low-temperature quantum oscillations, Shubnikov-de Haas).", "Measured: band gap 0.04 eV (skutterudite, single crystal, Shubnikov-de Haas)."], "structure": {"cell": {"a": 9.056}, "sites": [["Co", "8c", 0.25, 0.25, 0.25], ["Sb", "24g", 0, 0.1586, 0.334]], "relaxed_in": "r²SCAN", "starting_structure": "a measured one from the Crystallography Open Database"}, "ground_state": {"method": "r²SCAN", "program": "dft", "energy_above_hull_meV_per_atom": 0, "band_gap_eV": 0.43, "band_gap_with_spin_orbit_eV": 0.4, "magnetic_order": "none"}, "notes_on_the_results": {"notes": ["On 32 k-points, with the screening and the empty bands cut off at 100 eV, G₀W₀'s gap is an unconverged 1.31 eV between the final edge states. Extrapolating the mesh, from 16 and 32 points, changes that by +0.03 eV. The DFT code's own correction for the incomplete basis, taken from two further runs on that finer mesh, one without it and one with it and with the program's own choice of bands and screening cutoff, changes it by −0.71 eV. The numerical error is about ±0.29 eV, mostly from the basis. The basis's share of that error isn't measured for this crystal, but is taken as 40% of the correction, and at least 0.25 eV.", "The compact d levels of Co converge very slowly with the basis in GW, so where they form a band edge, the gap rests on the DFT code's correction for that basis, and may be off by a few tenths of an eV. Its accuracy isn't established for Co, where the error may be larger.", "As is usual, this G₀W₀ takes only the self-energy's diagonal, and linearises the quasiparticle equation. The weights Z are from the runs without the basis correction.", "The DFT code gives the quasiparticle levels and their correction for the basis, and our own scripts extrapolate them in k-points and interpolate them onto a denser mesh of k-points."]}, "run_times": {"this_property": ["G₀W₀@r²SCAN quasiparticle energies with their ground state, 2 runs (16 atoms, 967 bands, 100 eV screening cutoff): 26 s (16 k-points) and 38 s (32 k-points) on 16 vCPUs (AMD EPYC).", "r²SCAN single point with band energies (16 atoms, 4×4×4 k-mesh, bands at 3 k-points): 15 s on 4 vCPUs (Intel Xeon Platinum 8259CL).", "G₀W₀@r²SCAN quasiparticle energies without the basis correction, with their ground state (16 atoms, 32 k-points, 967 bands, 100 eV screening cutoff): 35 s on 16 vCPUs (Intel Xeon).", "G₀W₀@r²SCAN quasiparticle energies with the basis correction, with their ground state (16 atoms, 32 k-points, 621 bands, 100 eV screening cutoff): 35 s on 16 vCPUs (Intel Xeon).", "r²SCAN+SOC single point with band energies (16 atoms, 4×4×4 k-mesh, with a search for the band edges over many further k-points): 16 s on 16 vCPUs (AMD EPYC).", "Together these used 41 vCPU-minutes."]}}